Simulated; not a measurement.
{"formula": "PuBr5Cl", "space_group": "Cm", "property": "electric field gradients and quadrupole couplings", "method": {"name": "r²SCAN+rVV10", "program": "dft", "known_error": "In our tests on 74 crystals, none a known magnet or with a U, 83 quadrupole couplings lay typically 10% from the measured ones, but small ones can be far off, and in four salts with nearly degenerate d orbitals Fe's Mössbauer splittings were mostly 1.6 to 3 times too large."}, "notes": ["The gradients are for atoms at rest. Vzz is the tensor's principal value of largest size. A coupling is the size of eQVzz/h, for the isotope's tabulated quadrupole moment Q (Stone, IAEA, INDC(NDS)-0833, 2021). A site's number counts its element's sites in the structure's order.", "Spin–orbit coupling is left out, which can move the gradients at and beside Pu. In our tests it moved some heavy elements' by next to nothing, and Bi's in Bi₂Se₃ by over half.", "The gradients are those of the magnetic state, whose order, uneven filling of the orbitals or slight distortion can give a site a gradient or an asymmetry that the structure's symmetry forbids. Where it makes a site's atoms differ, the largest is given. An NQR line leaves out the hyperfine field of that order, which would split it.", "The remaining notes are on the crystal's structure and ground state.", "A partly filled 5f shell has several states in r²SCAN, and a calculation can end in one that is up to 0.1 eV per atom above the lowest, with another gap and another ranking of the magnetic orders. An order of the 5f electrons can distort a crystal far more here than it really does: in our tests it strained a cubic one by 3.5%.", "r²SCAN+rVV10 can give a metal moments that are too large, or that the real one lacks, and can choose the wrong order."], "caution": "Some of these results are doubtful; see the notes after them.", "values": {"sites": {"Pu1": {"Vzz_1e21_V_per_m2": null}, "Pu2": {"Vzz_1e21_V_per_m2": null}, "Br1": {"Vzz_1e21_V_per_m2": 35.6, "asymmetry": 0.89, "isotope": "79Br", "quadrupole_coupling_size_MHz": 266, "highest_NQR_line_MHz": 149}, "Br2": {"Vzz_1e21_V_per_m2": -11.6, "asymmetry": 0.92, "isotope": "79Br", "quadrupole_coupling_size_MHz": 86.3, "highest_NQR_line_MHz": 48.8}, "Br3": {"Vzz_1e21_V_per_m2": 4.39, "asymmetry": 0.6, "isotope": "79Br", "quadrupole_coupling_size_MHz": 32.8, "highest_NQR_line_MHz": 17.3}, "Br4": {"Vzz_1e21_V_per_m2": 10.7, "asymmetry": 0.83, "isotope": "79Br", "quadrupole_coupling_size_MHz": 79.9, "highest_NQR_line_MHz": 44.3}, "Br5": {"Vzz_1e21_V_per_m2": -20.9, "asymmetry": 0.84, "isotope": "79Br", "quadrupole_coupling_size_MHz": 156, "highest_NQR_line_MHz": 86.6}, "Br6": {"Vzz_1e21_V_per_m2": 10.7, "asymmetry": 0.43, "isotope": "79Br", "quadrupole_coupling_size_MHz": 80.0, "highest_NQR_line_MHz": 41.2}, "Br7": {"Vzz_1e21_V_per_m2": 72.2, "asymmetry": 0.35, "isotope": "79Br", "quadrupole_coupling_size_MHz": 539, "highest_NQR_line_MHz": 275}, "Br8": {"Vzz_1e21_V_per_m2": 72.6, "asymmetry": 0.33, "isotope": "79Br", "quadrupole_coupling_size_MHz": 542, "highest_NQR_line_MHz": 276}, "Cl1": {"Vzz_1e21_V_per_m2": 9.67, "asymmetry": 0.68, "Vzz_axis": "along b", "isotope": "35Cl", "quadrupole_coupling_size_MHz": 19.1, "highest_NQR_line_MHz": 10.3}, "Cl2": {"Vzz_1e21_V_per_m2": 7.61, "asymmetry": 0.1, "Vzz_axis": "along b (towards a neighbouring Pu)", "isotope": "35Cl", "quadrupole_coupling_size_MHz": 15.0, "highest_NQR_line_MHz": 7.53}}}, "structure": {"cell": {"a": 13.298, "b": 5.283, "c": 14.062, "beta": 106.51}, "sites": [["Pu", "2a", 0, 0, 0], ["Pu", "2a", 0.3491, 0, 0.5237], ["Br", "2a", 0.0245, 0, 0.8092], ["Br", "2a", 0.1945, 0, 0.609], ["Br", "2a", 0.2032, 0, 0.0975], ["Br", "2a", 0.4903, 0, 0.4239], ["Br", "2a", 0.5163, 0, 0.7027], ["Br", "2a", 0.9406, 0, 0.164], ["Br", "4b", 0.2101, 0.2484, 0.3444], ["Br", "4b", 0.2971, 0.2525, 0.8831], ["Cl", "2a", 0.5425, 0, 0.9927], ["Cl", "2a", 0.8774, 0, 0.5607]], "relaxed_in": "r²SCAN+rVV10", "starting_structure": "a calculated one from the Alexandria database"}, "ground_state": {"method": "r²SCAN+rVV10", "program": "dft", "energy_above_hull_meV_per_atom": 130, "magnetic_order": "antiferromagnetic"}, "notes_on_the_results": {"notes": ["In 10²¹ V/m², Vzz comes out as −15.2 (asymmetry 0.51) at Pu1 and +20.0 (asymmetry 0.97) at Pu2. That isn't given as a value, since the f shell may be partly filled, and this calculation can't be relied on for which of its orbitals are filled.", "By Löwdin's projections, Cl1's p orbital along the axis of Vzz holds 1.67 electrons, and the two across it 1.83 each on average; Cl2's p orbital along the axis of Vzz holds 1.69 electrons, and the two across it 1.81 each on average. These counts move charge from anions to cations, so they compare only between sites with like neighbours, and to about 0.03 electron. In our tests an imbalance of under 0.2 electron followed the gradient poorly.", "At Br1, Br2, Br3, Br4, Br5, Br6, Br7 and Br8, a coarser mesh of k-points may change the gradient by up to a quarter, or by 0.04 × 10²¹ V/m² where it is small.", "Where the asymmetry is near 1, Vzz's sign and axis say little.", "The remaining notes are on the crystal's structure and ground state.", "The crystal's relaxation began in space group Imm2 with 7 atoms in the primitive cell, and didn't keep that symmetry.", "The ground state's moments on plutonium are the spins alone, without the orbital moments that spin–orbit coupling brings. The real moments on plutonium, and their order, may be quite different, or they may vanish.", "Against the structure on which the magnetic orders were first compared, the lowest one's relaxation strains the crystal by up to 3.0% and shifts atoms by up to 2.11 Å.", "r²SCAN puts the filled 5f levels of plutonium too high and the empty ones too low, which can close a gap. Such salts are usually insulators, so the real crystal may well have a gap.", "Spin–orbit coupling takes the ground state's density of states at the Fermi level from 0.22 to 0.26 per eV per atom."]}, "run_times": {"this_property": ["r²SCAN+rVV10 single point with electric field gradients (28 atoms, 120 k-points, spin-polarised): 25 min on 16 vCPUs (Intel Xeon).", "r²SCAN+rVV10 single point with electric field gradients (28 atoms, 80 k-points, spin-polarised): 8.3 min on 32 vCPUs (Intel Xeon).", "r²SCAN+rVV10 single point (28 atoms, 96 k-points, spin-polarised): 23 min on 16 vCPUs (Intel Xeon).", "Together these used 17 vCPU-hours."]}}